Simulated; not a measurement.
{"series": "Splitting the dimer of YZ3, in the gas", "what_changes": "the ligand Z", "about": "These values are gathered from the members' own records, and the series may have further members that aren't given here. A pair of members is compared in the methods that have both. The methods disagree on it if two put it in opposite orders, each by more than any stated margin, and it's otherwise too close to tell if one is within that margin. Signs are counted likewise. A percentage is null where the mean size is within the margin. Agreement between methods doesn't show that they're right.", "quantities": [{"quantity": "the reaction's enthalpy at 298 K, in kJ/mol", "methods_and_checks": ["Single points, in Gaussian bases, on PBE0-D3(BJ) structures, with shared vibrational and spin–orbit terms. CCSD(T) is in a triple-zeta basis, with MP2's correction to quadruple zeta. A member may never have been made. The check that follows covers only the members that are marked as within it. On 20 measured enthalpies of splitting dimers (halides of Li, Na, K, Al, Ga, In, Sn and Fe, and Al2Me6), ωB97M-V is off by a mean of 5 kJ/mol (3.1%), and passes the marks that were set beforehand."], "members": [{"member": "YH3 (Z = H)", "note": "The dimer is bridged by 4 H.", "ωB97M-V": 271.0, "PBE0-D3(BJ)": 293.8, "r²SCAN-D4": 299.6, "ωB97M(2)": 282.4, "CCSD(T)": 284.7}, {"member": "YMe3 (Z = Me)", "note": "The dimer is bridged by 4 Me.", "ωB97M-V": 221.0, "PBE0-D3(BJ)": 223.6, "r²SCAN-D4": 226.3, "ωB97M(2)": 230.7, "CCSD(T)": 236.4}, {"member": "Y(nPr)3 (Z = nPr, propyl)", "note": "The dimer is bridged by 2 nPr.", "ωB97M-V": 197.8, "PBE0-D3(BJ)": 197.9, "r²SCAN-D4": 187.6, "ωB97M(2)": 199.3}, {"member": "Y(iPr)3 (Z = iPr, isopropyl)", "note": "The dimer is bridged by 3 iPr.", "ωB97M-V": 218.6, "PBE0-D3(BJ)": 198.6, "r²SCAN-D4": 187.1, "ωB97M(2)": 220.0}, {"member": "Y(iBu)3 (Z = iBu, isobutyl)", "note": "The dimer is bridged by 2 iBu.", "ωB97M-V": 198.8, "PBE0-D3(BJ)": 196.7, "r²SCAN-D4": 189.5, "ωB97M(2)": 197.0}, {"member": "Y(tBu)3 (Z = tBu, tert-butyl)", "note": "The dimer is bridged by 2 tBu.", "ωB97M-V": 193.8, "PBE0-D3(BJ)": 181.2, "r²SCAN-D4": 171.8, "ωB97M(2)": 196.4}, {"member": "Y(vinyl)3 (Z = vinyl, vinyl)", "note": "The dimer is bridged by 4 vinyl.", "ωB97M-V": 205.7, "PBE0-D3(BJ)": 203.6, "r²SCAN-D4": 201.6, "ωB97M(2)": 212.1, "CCSD(T)": 218.1}, {"member": "YPh3 (Z = Ph)", "note": "The dimer is bridged by 2 Ph.", "ωB97M-V": 311.8, "PBE0-D3(BJ)": 288.8, "r²SCAN-D4": 285.6, "ωB97M(2)": 318.5}, {"member": "Y(SiH3)3 (Z = SiH3, silyl)", "note": "The dimer is bridged by 4 SiH3.", "ωB97M-V": 359.6, "PBE0-D3(BJ)": 374.3, "r²SCAN-D4": 369.5, "ωB97M(2)": 369.0, "CCSD(T)": 365.2}, {"member": "Y(SiMe3)3 (Z = SiMe3, trimethylsilyl)", "note": "The dimer is bridged by 4 SiMe3.", "ωB97M-V": 378.4, "PBE0-D3(BJ)": 380.2, "r²SCAN-D4": 376.6, "ωB97M(2)": 380.7}, {"member": "YF3 (Z = F)", "note": "The dimer is bridged by 2 F.", "ωB97M-V": 252.9, "PBE0-D3(BJ)": 244.6, "r²SCAN-D4": 251.2, "ωB97M(2)": 256.0, "CCSD(T)": 265.0}, {"member": "YCl3 (Z = Cl)", "note": "The dimer is bridged by 2 Cl.", "ωB97M-V": 209.4, "PBE0-D3(BJ)": 206.7, "r²SCAN-D4": 207.3, "ωB97M(2)": 215.5, "CCSD(T)": 218.6}, {"member": "YBr3 (Z = Br)", "note": "The dimer is bridged by 2 Br.", "ωB97M-V": 201.3, "PBE0-D3(BJ)": 200.4, "r²SCAN-D4": 198.6, "ωB97M(2)": 207.7, "CCSD(T)": 212.5}, {"member": "YI3 (Z = I)", "note": "The dimer is bridged by 3 I.", "ωB97M-V": 201.5, "PBE0-D3(BJ)": 200.7, "r²SCAN-D4": 186.2, "ωB97M(2)": 205.3, "CCSD(T)": 206.9}, {"member": "Y(NCO)3 (Z = NCO, isocyanato)", "note": "No ligand's usual donor atom bridges the dimer, which other contacts hold together.", "ωB97M-V": 238.2, "PBE0-D3(BJ)": 224.0, "r²SCAN-D4": 224.1, "ωB97M(2)": 243.0, "CCSD(T)": 253.9}, {"member": "Y(NH2)3 (Z = NH2, amido)", "note": "The dimer is bridged by 4 NH2.", "ωB97M-V": 273.2, "PBE0-D3(BJ)": 258.0, "r²SCAN-D4": 261.8, "ωB97M(2)": 283.7, "CCSD(T)": 292.2}, {"member": "Y(NHMe)3 (Z = NHMe, methylamido)", "note": "The dimer is bridged by 2 NHMe.", "ωB97M-V": 249.3, "PBE0-D3(BJ)": 245.2, "r²SCAN-D4": 241.9, "ωB97M(2)": 252.1, "CCSD(T)": 259.9}, {"member": "Y(NHtBu)3 (Z = NHtBu, tert-butylamido)", "note": "The dimer is bridged by 2 NHtBu.", "ωB97M-V": 259.9, "PBE0-D3(BJ)": 255.2, "r²SCAN-D4": 242.2, "ωB97M(2)": 255.4}, {"member": "Y(NMe2)3 (Z = NMe2, dimethylamido)", "note": "The dimer is bridged by 2 NMe2.", "ωB97M-V": 249.5, "PBE0-D3(BJ)": 241.4, "r²SCAN-D4": 239.9, "ωB97M(2)": 249.7}, {"member": "Y(NEtMe)3 (Z = NEtMe, ethylmethylamido)", "note": "The dimer is bridged by 2 NEtMe.", "ωB97M-V": 248.0, "PBE0-D3(BJ)": 241.0, "r²SCAN-D4": 224.9, "ωB97M(2)": 246.4}, {"member": "Y(NEt2)3 (Z = NEt2, diethylamido)", "note": "The dimer is bridged by 2 NEt2.", "ωB97M-V": 222.0, "PBE0-D3(BJ)": 215.9, "r²SCAN-D4": 200.9, "ωB97M(2)": 221.6}, {"member": "Y(OH)3 (Z = OH, hydroxo)", "note": "The dimer is bridged by 2 OH.", "ωB97M-V": 263.2, "PBE0-D3(BJ)": 258.0, "r²SCAN-D4": 262.0, "ωB97M(2)": 267.8, "CCSD(T)": 274.7}, {"member": "Y(OMe)3 (Z = OMe, methoxo)", "note": "The dimer is bridged by 2 OMe.", "ωB97M-V": 251.3, "PBE0-D3(BJ)": 245.3, "r²SCAN-D4": 247.3, "ωB97M(2)": 255.8, "CCSD(T)": 264.8}, {"member": "Y(OEt)3 (Z = OEt, ethoxo)", "note": "The dimer is bridged by 2 OEt.", "ωB97M-V": 273.4, "PBE0-D3(BJ)": 265.5, "r²SCAN-D4": 268.0, "ωB97M(2)": 275.7}, {"member": "Y(OiPr)3 (Z = OiPr, isopropoxo)", "note": "The dimer is bridged by 2 OiPr.", "ωB97M-V": 287.9, "PBE0-D3(BJ)": 280.0, "r²SCAN-D4": 279.5, "ωB97M(2)": 288.1}, {"member": "Y(OtBu)3 (Z = OtBu, tert-butoxo)", "note": "The dimer is bridged by 2 OtBu.", "ωB97M-V": 302.6, "PBE0-D3(BJ)": 294.0, "r²SCAN-D4": 291.5, "ωB97M(2)": 300.4}, {"member": "Y(OSiMe3)3 (Z = OSiMe3, trimethylsiloxo)", "note": "The dimer is bridged by 2 OSiMe3.", "ωB97M-V": 313.2, "PBE0-D3(BJ)": 316.9, "r²SCAN-D4": 305.2, "ωB97M(2)": 309.4}, {"member": "Y(SH)3 (Z = SH, sulfanyl)", "note": "The dimer is bridged by 4 SH.", "ωB97M-V": 271.2, "PBE0-D3(BJ)": 273.5, "r²SCAN-D4": 260.3, "ωB97M(2)": 280.0, "CCSD(T)": 278.2}, {"member": "Y(SMe)3 (Z = SMe, methanethiolato)", "note": "The dimer is bridged by 4 SMe.", "ωB97M-V": 306.2, "PBE0-D3(BJ)": 309.9, "r²SCAN-D4": 292.6, "ωB97M(2)": 317.4, "CCSD(T)": 314.2}], "agreement": {"margin": 4.0, "all methods": {"on_each_member's_sign": {"agree": 29, "disagree": 0}, "on_each_pair's_order": {"agree": 347, "disagree": 18, "too_close_to_tell": 41}}, "PBE0-D3(BJ) against ωB97M-V": {"on_each_member's_sign": {"agree": 29, "disagree": 0}, "on_each_pair's_order": {"agree": 360, "disagree": 6, "too_close_to_tell": 40}, "mean_difference": -3.99, "mean_absolute_difference_as_percent_of_the_mean_size": 2.9, "mean_absolute_difference_in_changes_between_members_as_percent_of_their_mean_size": 18.4}, "r²SCAN-D4 against ωB97M-V": {"on_each_member's_sign": {"agree": 29, "disagree": 0}, "on_each_pair's_order": {"agree": 352, "disagree": 12, "too_close_to_tell": 42}, "mean_difference": -8.62, "mean_absolute_difference_as_percent_of_the_mean_size": 4.5, "mean_absolute_difference_in_changes_between_members_as_percent_of_their_mean_size": 23.1}, "ωB97M(2) against ωB97M-V": {"on_each_member's_sign": {"agree": 29, "disagree": 0}, "on_each_pair's_order": {"agree": 370, "disagree": 1, "too_close_to_tell": 35}, "mean_difference": 3.67, "mean_absolute_difference_as_percent_of_the_mean_size": 1.8, "mean_absolute_difference_in_changes_between_members_as_percent_of_their_mean_size": 9.7}, "CCSD(T) against ωB97M-V": {"on_each_member's_sign": {"agree": 15, "disagree": 0}, "on_each_pair's_order": {"agree": 96, "disagree": 0, "too_close_to_tell": 9}, "mean_difference": 11.4, "mean_absolute_difference_as_percent_of_the_mean_size": 4.5, "mean_absolute_difference_in_changes_between_members_as_percent_of_their_mean_size": 9.4}}}]}